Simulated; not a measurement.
{"material": "amorphous Er₀.₆La₀.₄O₁.₅ on GaN", "family": "amorphous insulators on GaN and silicon carbide", "design": {"channel": "GaN", "host": "Er", "guest": "La", "share": 0.4, "nitrogen": 0}, "what": "one cell of amorphous Er₀.₆La₀.₄O₁.₅", "formula": "Er23La15O57", "method": "Quenched from the melt with the learned potential PET-MAD, which also gave the vibrations, and relaxed with its cell in r²SCAN (our DFT code). The gap with vibrations is from one snapshot, so its difference from the gap at rest is noisy. A gap is at Γ. It passes over one filled level for every 20 anions, and up to as many empty ones that are spread over fewer than ten atoms. The optical permittivity is from r²SCAN in VASP.", "check_against_measurements": {"summary": "Barriers for holes were compared with 18 photoemission values from three groups, mostly of simple oxides on GaN. A change of insulator within one group's values was 0.63 eV off, against 1.03 eV for predicting no change, but among the metal oxides alone it was hardly better than predicting no change. Barriers for electrons failed the same check (1.6 eV off, no better than no change), and oxynitrides, the interface's own dipole and the other properties are unchecked.", "properties": {"barrier for holes": {"bar": "missed, with an error in a change of 0.63 eV, where 0.5 was allowed and predicting no change gives 1.03", "least_change_taken_as_resolved": "0.65 eV"}}, "failed": {"barrier for electrons": "an error in a change of 1.63 eV, against a bar of 0.50 and 1.60 for predicting no change"}}, "known_limit": "Against 12 measured cases on GaN and SiC, ten of this method's conduction edges were within about 0.8 eV, as often high as low. MgO's was about 3 eV too low, and that of an oxide of Al and Ti 1.5 eV too high. So a change in the barrier for electrons between insulators was no better than predicting none. Where our DFT code holds a lanthanide's 4f shell in the core, it uses pslibrary's PAW files with an added f projector. That projector was set by agreement with VASP, so a repeat in VASP isn't wholly independent.", "caveats": ["The learned potential treated Er as Y. DFT has Er with its 4f shell in the core, so the edges leave out any 4f levels.", "By our own rule, a cell is partly crystallised if its cations' strongest Bragg peak is over half a perfect crystal's. Glassy ones have 0.15 to 0.4 of it, and some lie between.", "The hybrid's gaps of these glasses can miss those of real films by about 2 eV either way. Silica's is 9.9 eV against a measured 8.9 (Afanas'ev and Stesmans, 2000), and MgO's barriers on GaN are 2.3 eV for holes and 0.1 for electrons, against a measured 1.2 and 2.8 (Supardan and colleagues, 2019)."], "quench_ps": 13.8, "partly_crystallised": false, "density_g_cm3": 7.464, "optical_permittivity_zz": 3.955, "gap_ev": {"r2scan": 3.752, "hse06": 4.741, "dielectric_dependent_pbe0": 5.501, "dielectric_dependent_pbe0_with_vibrations": 5.255}, "cations": {"Er": {"anions_around": 5.87, "median_bond_angstrom": 2.249}, "La": {"anions_around": 6.333, "median_bond_angstrom": 2.433}}, "largest_force_left_ev_angstrom": 0.019, "structure_from_learned_potential": {"lattice_angstrom": [[11.717, 0.0, 0.0], [0.0, 11.717, 0.0], [0.0, 0.0, 11.717]], "sites_fractional": [["O", 0.837, 0.1761, 0.2797], ["O", 0.1056, 0.1747, 0.2307], ["La", 0.3892, 0.3195, 0.7137], ["Er", 0.0853, 0.8897, 0.5983], ["Er", 0.704, 0.2579, 0.397], ["O", 0.6451, 0.9519, 0.1888], ["La", 0.651, 0.7169, 0.7849], ["O", 0.7181, 0.9009, 0.4414], ["Er", 0.8646, 0.6106, 0.0003], ["La", 0.977, 0.7696, 0.2782], ["Er", 0.1126, 0.7752, 0.9074], ["Er", 0.5474, 0.5671, 0.5268], ["O", 0.0331, 0.7065, 0.0658], ["O", 0.2123, 0.3417, 0.8139], ["Er", 0.6016, 0.8135, 0.309], ["La", 0.5856, 0.4015, 0.9979], ["La", 0.7381, 0.1176, 0.1231], ["O", 0.5216, 0.7202, 0.1561], ["O", 0.5853, 0.188, 0.2655], ["O", 0.1752, 0.5959, 0.8488], ["O", 0.2493, 0.1035, 0.029], ["La", 0.2919, 0.808, 0.3925], ["Er", 0.6529, 0.1348, 0.8592], ["O", 0.9164, 0.9483, 0.2148], ["O", 0.7835, 0.1331, 0.5081], ["Er", 0.9253, 0.1675, 0.6245], ["O", 0.7603, 0.8523, 0.6801], ["O", 0.8249, 0.3951, 0.3685], ["La", 0.7639, 0.4277, 0.7622], ["O", 0.2958, 0.598, 0.0952], ["O", 0.2489, 0.9721, 0.5221], ["Er", 0.1828, 0.0976, 0.3962], ["Er", 0.3887, 0.0531, 0.6099], ["La", 0.1531, 0.1319, 0.8581], ["La", 0.9645, 0.3196, 0.2312], ["O", 0.5363, 0.0136, 0.7438], ["Er", 0.0702, 0.4633, 0.7607], ["O", 0.4492, 0.9113, 0.3287], ["O", 0.2975, 0.8302, 0.9059], ["La", 0.0939, 0.0019, 0.1303], ["Er", 0.8851, 0.9323, 0.8229], ["Er", 0.7607, 0.5545, 0.2723], ["Er", 0.8741, 0.0149, 0.3849], ["O", 0.5744, 0.3083, 0.7955], ["O", 0.3085, 0.2158, 0.5502], ["O", 0.9078, 0.5014, 0.153], ["O", 0.788, 0.094, 0.736], ["O", 0.1447, 0.3822, 0.0763], ["O", 0.7628, 0.0016, 0.9613], ["O", 0.5812, 0.3899, 0.4673], ["O", 0.3748, 0.4862, 0.6133], ["O", 0.0476, 0.9613, 0.9414], ["O", 0.5037, 0.7061, 0.6514], ["Er", 0.6723, 0.01, 0.5991], ["Er", 0.9436, 0.4757, 0.4908], ["O", 0.3239, 0.1033, 0.7794], ["O", 0.6207, 0.4663, 0.1833], ["La", 0.444, 0.5384, 0.2281], ["O", 0.7829, 0.7145, 0.1677], ["O", 0.725, 0.2597, 0.9827], ["O", 0.337, 0.1429, 0.2846], ["O", 0.2201, 0.7476, 0.5723], ["La", 0.1146, 0.5518, 0.173], ["O", 0.4071, 0.6238, 0.4038], ["O", 0.0178, 0.0966, 0.4771], ["O", 0.0231, 0.8093, 0.7522], ["O", 0.0931, 0.5252, 0.5931], ["O", 0.3147, 0.3975, 0.2998], ["O", 0.8928, 0.6318, 0.4024], ["O", 0.5342, 0.1208, 0.5201], ["O", 0.1547, 0.9283, 0.3009], ["O", 0.9522, 0.8535, 0.4694], ["O", 0.8125, 0.772, 0.9139], ["O", 0.3976, 0.3608, 0.0532], ["Er", 0.4157, 0.7134, 0.0016], ["Er", 0.2783, 0.4668, 0.9557], ["O", 0.5257, 0.0803, 0.0112], ["O", 0.7309, 0.5814, 0.6358], ["O", 0.0672, 0.4277, 0.3608], ["Er", 0.2661, 0.2591, 0.1498], ["O", 0.6578, 0.6595, 0.4045], ["Er", 0.6959, 0.8396, 0.0472], ["Er", 0.7954, 0.7462, 0.5224], ["La", 0.323, 0.6629, 0.7119], ["Er", 0.4232, 0.9823, 0.8951], ["O", 0.5469, 0.8272, 0.9277], ["O", 0.1587, 0.6669, 0.3256], ["O", 0.697, 0.5486, 0.9082], ["O", 0.927, 0.3545, 0.6524], ["Er", 0.4787, 0.049, 0.2035], ["O", 0.9205, 0.4988, 0.8583], ["O", 0.4276, 0.566, 0.8872], ["La", 0.4351, 0.2693, 0.4059], ["La", 0.2306, 0.5185, 0.4543], ["O", 0.0335, 0.0492, 0.7177]]}, "structure_after_r2scan": {"lattice_angstrom": [[11.644, -0.161, -0.754], [-0.161, 11.23, 0.26], [-0.754, 0.26, 11.698]], "sites_fractional": [["O", 0.7913, 0.1869, 0.2587], ["O", 0.0786, 0.2021, 0.1917], ["La", 0.4245, 0.278, 0.7512], ["Er", 0.0854, 0.9, 0.6187], ["Er", 0.704, 0.2984, 0.3704], ["O", 0.5278, 0.9292, 0.0873], ["La", 0.6496, 0.7071, 0.7854], ["O", 0.6962, 0.9018, 0.441], ["Er", 0.9006, 0.6202, 0.0036], ["La", 0.988, 0.7867, 0.2945], ["Er", 0.1521, 0.7729, 0.9195], ["Er", 0.5504, 0.5498, 0.5308], ["O", 0.0712, 0.7041, 0.0617], ["O", 0.2396, 0.3466, 0.8293], ["Er", 0.5988, 0.8289, 0.2869], ["La", 0.6183, 0.4019, 0.9993], ["La", 0.6405, 0.1146, 0.1226], ["O", 0.6031, 0.6897, 0.1528], ["O", 0.5081, 0.1088, 0.2438], ["O", 0.2092, 0.6103, 0.86], ["O", 0.282, 0.1182, 0.0347], ["La", 0.3384, 0.789, 0.4372], ["Er", 0.6881, 0.1497, 0.847], ["O", 0.7413, 0.9403, 0.2143], ["O", 0.7451, 0.1429, 0.4925], ["Er", 0.92, 0.1828, 0.6021], ["O", 0.7517, 0.8507, 0.677], ["O", 0.8431, 0.4131, 0.3965], ["La", 0.7993, 0.4347, 0.7634], ["O", 0.3382, 0.6011, 0.1152], ["O", 0.2024, 0.9661, 0.4897], ["Er", 0.12, 0.0863, 0.3572], ["Er", 0.3494, 0.0114, 0.6239], ["La", 0.1634, 0.1349, 0.8649], ["La", 0.9479, 0.3333, 0.2487], ["O", 0.5431, 0.0472, 0.7353], ["Er", 0.0998, 0.4697, 0.7727], ["O", 0.4153, 0.8344, 0.2752], ["O", 0.3155, 0.8639, 0.98], ["La", 0.9253, 0.0891, 0.081], ["Er", 0.8849, 0.9285, 0.818], ["Er", 0.7678, 0.5821, 0.264], ["Er", 0.8339, 0.0237, 0.373], ["O", 0.6254, 0.3288, 0.7885], ["O", 0.3401, 0.211, 0.5661], ["O", 0.9207, 0.5152, 0.167], ["O", 0.803, 0.0983, 0.725], ["O", 0.1721, 0.4106, 0.0741], ["O", 0.761, 0.0048, 0.9654], ["O", 0.557, 0.3748, 0.4328], ["O", 0.4197, 0.462, 0.6398], ["O", 0.0158, 0.0187, 0.9443], ["O", 0.4954, 0.7062, 0.6142], ["Er", 0.6543, 0.0011, 0.5942], ["Er", 0.9885, 0.4991, 0.4961], ["O", 0.3195, 0.0819, 0.7868], ["O", 0.6625, 0.422, 0.2095], ["La", 0.473, 0.4886, 0.2517], ["O", 0.837, 0.7253, 0.155], ["O", 0.7758, 0.2511, 0.0006], ["O", 0.2828, 0.0885, 0.2808], ["O", 0.2728, 0.8338, 0.6781], ["La", 0.1633, 0.568, 0.1983], ["O", 0.3863, 0.5774, 0.4103], ["O", 0.9835, 0.1617, 0.4389], ["O", 0.0282, 0.8233, 0.7766], ["O", 0.1548, 0.537, 0.6118], ["O", 0.3249, 0.3461, 0.309], ["O", 0.895, 0.6491, 0.4153], ["O", 0.4722, 0.9888, 0.5055], ["O", 0.9843, 0.9882, 0.2637], ["O", 0.9368, 0.8776, 0.4872], ["O", 0.8141, 0.7781, 0.9157], ["O", 0.4325, 0.3663, 0.0862], ["Er", 0.4504, 0.7267, 0.0303], ["Er", 0.3103, 0.4707, 0.9766], ["O", 0.5332, 0.1603, 0.9399], ["O", 0.7255, 0.5858, 0.6347], ["O", 0.0902, 0.4416, 0.3741], ["Er", 0.2543, 0.253, 0.1549], ["O", 0.6486, 0.6576, 0.3912], ["Er", 0.711, 0.8361, 0.0501], ["Er", 0.7856, 0.749, 0.5228], ["La", 0.3426, 0.6397, 0.7187], ["Er", 0.4554, 0.9857, 0.8982], ["O", 0.5526, 0.8163, 0.9017], ["O", 0.169, 0.7211, 0.3371], ["O", 0.7305, 0.5406, 0.914], ["O", 0.9602, 0.3691, 0.653], ["Er", 0.3674, 0.9871, 0.1579], ["O", 0.959, 0.5192, 0.8603], ["O", 0.458, 0.5729, 0.9061], ["La", 0.4395, 0.1742, 0.4016], ["La", 0.276, 0.4165, 0.4847], ["O", 0.0463, 0.0653, 0.6889]]}, "run_times": ["r²SCAN and HSE06 on the channel's crystal in our DFT code (4 atoms): 11 s on 16 vCPUs (Intel Xeon).", "melt, quench and vibrations of the glass with PET-MAD, 6 runs (95 atoms): 1,516 to 1,742 s each on 4 vCPUs (AMD EPYC).", "r²SCAN relaxation of the glass in our DFT code, 6 runs (95 atoms): 236 to 958 s each on 16 vCPUs (Intel Xeon).", "levels of the glass in our DFT code, once with HSE06 and twice with dielectric-dependent PBE0, 6 runs (95 atoms): 348 to 632 s each on 16 vCPUs (Intel Xeon).", "melt and quench of the insulator on the channel with PET-MAD, 10 runs (277 atoms): 1,313 to 5,399 s each on 16 vCPUs (AMD EPYC).", "r²SCAN relaxation of the stack in our DFT code, 10 runs (367 atoms): 609 to 1,323 s each on 16 vCPUs (Intel Xeon)."]}